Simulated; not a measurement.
{"material": "amorphous Zr₅₀Bi₂₅Ti₂₅ oxide", "nominal_atomic_percent": {"Bi": 8.7, "O": 65.22, "Ti": 8.7, "Zr": 17.39}, "how_its_cells_were_made": "The learned potential PET-MAD-S 1.6 cooled 6 melts of about 100 atoms (starting temperature 3700 to 4400 K) at 82 to 96 K/ps, with its pressure corrected to DFT's, to 45% of their starting temperature, and then to 300 K in a few ps. VASP, in r²SCAN+rVV10 without spin, then relaxed each glass's atoms and volume at 0 K. Springs kept the hot anions from pairing. So fast a quench leaves more disorder than a real glass has, and the composition may really crystallise or unmix.", "cell": "Number 1 of 6. One cell's values scatter about the glass's.", "atoms_in_the_cell": {"Bi": 8, "O": 64, "Ti": 9, "Zr": 17}, "structure": {"method": "A learned potential's quench, last relaxed in r²SCAN+rVV10 by our DFT code.", "cubic_cell_side_angstrom": 10.86, "positions_angstrom": {"Bi": [[4.4, 6.07, 10.45], [4.01, 7.27, 3.46], [1.15, 1.16, 7.07], [2.89, 10.48, 4.1], [8.58, 1.15, 0.62], [6.37, 9.09, 9.61], [9.64, 3.65, 7.2], [7.97, 4.32, 4.4]], "O": [[9.53, 7.46, 10.57], [3.75, 3.57, 3.12], [5.11, 9.87, 7.37], [10.26, 4.19, 3.69], [10.25, 10.51, 1.07], [0.85, 6.65, 9.32], [2.94, 7.11, 0.83], [1.18, 8.16, 7.44], [4.81, 1.2, 1.95], [7.59, 9.9, 0.74], [2.28, 1.72, 4.36], [7.75, 0.65, 9.42], [10.09, 1.75, 8.01], [4.31, 8.78, 5.01], [2.38, 10.15, 9.19], [0.29, 2.67, 5.79], [9.14, 9.36, 3.53], [4.13, 9.1, 2.25], [10.45, 10.11, 9.06], [10.41, 10.64, 6.25], [3.47, 2.3, 6.79], [0.89, 5.64, 5.81], [9.75, 1.23, 3.69], [2.15, 10.09, 6.11], [4.69, 0.51, 4.9], [1.68, 5.51, 2.63], [5.77, 7.59, 0.48], [7.69, 2.1, 7.28], [1.29, 2.87, 1.8], [7.41, 0.89, 2.57], [4.96, 1.7, 9.19], [7.06, 5.7, 6.25], [0.93, 8.12, 4.43], [3.95, 8.15, 9.45], [10.37, 4.91, 0.2], [0.58, 4.17, 8.31], [9.05, 6.29, 8.33], [9.0, 6.33, 4.37], [0.11, 1.57, 10.48], [4.45, 4.6, 5.55], [3.28, 4.82, 8.19], [6.9, 8.32, 5.92], [7.95, 7.55, 2.05], [6.57, 9.65, 3.73], [8.23, 8.96, 8.25], [7.61, 0.0, 5.73], [2.3, 0.14, 0.73], [5.6, 4.0, 8.28], [4.86, 10.34, 0.04], [4.03, 3.26, 0.62], [6.06, 6.85, 3.5], [2.49, 2.39, 9.51], [3.5, 7.03, 7.03], [7.32, 5.57, 10.83], [8.65, 3.77, 9.29], [7.35, 4.61, 2.42], [1.0, 8.72, 0.24], [6.73, 2.57, 0.34], [4.99, 5.35, 1.62], [9.72, 8.0, 6.51], [6.08, 2.88, 4.02], [2.1, 4.82, 0.06], [6.26, 7.03, 8.32], [10.66, 7.2, 2.16]], "Ti": [[7.7, 7.19, 7.25], [3.85, 3.01, 8.36], [8.9, 5.48, 10.05], [5.72, 9.9, 5.63], [6.69, 6.29, 1.6], [0.33, 8.92, 5.91], [2.59, 4.08, 1.8], [8.32, 0.11, 3.99], [0.67, 10.68, 10.53]], "Zr": [[9.52, 8.67, 1.39], [10.25, 8.12, 8.68], [0.4, 2.47, 3.77], [0.91, 6.55, 0.55], [5.67, 3.26, 2.01], [4.23, 2.68, 4.86], [5.89, 10.36, 1.93], [5.06, 5.61, 7.06], [3.84, 1.34, 0.04], [0.75, 3.43, 10.18], [3.23, 9.02, 7.68], [6.88, 2.58, 9.07], [1.7, 5.96, 7.56], [0.2, 6.13, 3.96], [8.72, 0.27, 7.59], [7.74, 7.88, 4.12], [3.12, 9.08, 0.22]]}}, "density": {"method": "The volume that VASP's r²SCAN+rVV10 gave after the learned potential's quench.", "known_error": "It was 4% from the measured density (root mean square) in 45 oxide glasses and dense films.", "g_per_cm3": 6.06}, "thermal_conductivity": {"method": "Calculated by the harmonic theory of Allen and Feldman, in r²SCAN+rVV10 without spin, by our plane-wave PAW DFT code. That relaxed the cell's atoms again at its volume, to 0.003 eV/Å, and found its force constants by perturbation theory, at 500 eV and Γ. They were interpolated to 4×4×4 wavevectors, with the long-ranged forces of the Born charges. A mode's diffusivity sums its couplings to the others by the heat flux, and we gave that sum's delta function a Gaussian's standard deviation of 1.1 meV, which is four spacings of the lower half of the modes. The modes have Bose–Einstein statistics, and the structure is frozen at every temperature. Anharmonicity, the long free paths of sound waves, any electrons' heat and a film's interfaces are left out.", "known_error": "It usually reads low, and it failed its check on films. For about 55 bulk oxide glasses at room temperature, it gave a median 0.8 of the measured value, and 0.65 to 1.1 for eight in ten. About a quarter of those were measured as diffusivities, which we multiplied by our own heat capacities. For 19 oxide and nitride films the median was 0.8 too, but that range was 0.5 to 1.6, and it predicted the changes between one laboratory's films no better than assuming none. In–Zn and In–Ga–Zn oxides read 0.45 to 0.75, and no oxide of Hf or Zr could be checked. Other temperatures are nearly unchecked, and the cold values can be much lower still, as Si₃N₄'s was at 100 K.", "at_300_k_w_per_m_k": 0.861, "along_x_y_and_z_at_300_k_w_per_m_k": [0.86, 0.88, 0.842], "by_temperature_w_per_m_k": {"100 K": 0.39, "150 K": 0.571, "200 K": 0.704, "250 K": 0.796, "300 K": 0.861, "400 K": 0.94, "500 K": 0.983, "600 K": 1.01}}, "dielectric_response": {"method": "Perturbation theory in r²SCAN+rVV10 by our DFT code, on a shifted 2×2×2 mesh, with the ions' part from the harmonic modes at Γ. One soft mode can dominate that part in a cell.", "known_error": "These weren't themselves checked against measurements. In 356 oxide cells both constants were a median 2% above those of a method in VASP, whose static constant erred by about 25% against measured oxides. That one was 1.6 to 1.8 times too high for five of nine films with much La or Zr, and only 0.4 to 0.6 of the four highest measured constants, those of Nb₂O₅, SrTa₂O₆, LaLuO₃ and a bismuth borate.", "electronic_dielectric_constant": 5.11, "static_dielectric_constant": 27.8, "mean_born_charges_e": {"Bi": 4.34, "O": -2.66, "Ti": 5.0, "Zr": 5.32}}, "run_times": ["r²SCAN+rVV10 relaxation, perturbation theory with a field and Allen–Feldman sums in our DFT code (98 atoms): 579 s on 16 vCPUs (AMD EPYC)."]}